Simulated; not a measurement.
{"formula": "TbRhGe", "space_group": "Pnma", "property": "orbital make-up of the electronic states", "method": {"name": "r²SCAN, with Löwdin's projections of the states", "program": "our DFT code", "known_error": "In our tests on 61 crystals, our DFT code and VASP agreed within 0.05 eV on a centre and 1 point on a share nine times in ten, but another choice of orbitals often changes a share by 10 to 60% of itself, and typically moves a centre by 0.1 eV, or by 0.3 for an early metal's d and 0.7 for a metal's p."}, "notes": ["Our DFT code projects the states on free atoms' orbitals, made orthogonal by Löwdin's method, and our own script averages over energy, so counts and shares are approximate.", "A shell's centre is the mean energy of the middle 80% of its filled states, over all its element's atoms, and its marks are the means around their 10% and 90% points. Its count includes its share of the bonds, so a formally empty shell has one too.", "Energies are from the Fermi level, and states are counted down to −12 eV, or −17 for Tb 5d, Ge 4s and Ge 4p. A shell may have gaps between its marks, so its centre is a mean and needn't be a level. Weight in a distant band can pull a mark far out, and the centre too.", "Densities of states are of both spins, and are converged to about 5%, except beside narrow peaks and in dips. Those at the Fermi level are averaged over about 0.1 eV, so beside a steep edge they take in its tail.", "The rest of the states lies in shells that aren't named, such as most elements' outer s, or in no orbital, as between the atoms. Most metals' empty p shells aren't projected on, so their neighbours' counts and shares take in part of that weight.", "The d shell of Tb is wide enough to take in part of the neighbours' states, so its weight in the filled states and at the Fermi level can be too high.", "The remaining notes are on the crystal's structure and ground state.", "Tb is calculated as trivalent, with its 4f electrons held in the core, so their moment and levels are left out. Its PAW file is pslibrary's, regenerated with an added f projector that was set by agreement with VASP."], "values": {"filled_shells": {"Tb 5d": {"electrons_per_atom": 2.1, "centre_eV": -2.55, "lower_mark_eV": -7.2, "upper_mark_eV": -0.4}, "Rh 4d": {"electrons_per_atom": 8.3, "centre_eV": -2.7, "lower_mark_eV": -4.3, "upper_mark_eV": -1.2}, "Ge 4s": {"electrons_per_atom": 1.3, "centre_eV": -9.18, "lower_mark_eV": -9.8, "upper_mark_eV": -5.6}, "Ge 4p": {"electrons_per_atom": 2.9, "centre_eV": -3.13, "lower_mark_eV": -4.9, "upper_mark_eV": -0.6}}, "states_at_the_fermi_level_per_eV_per_atom": 0.42, "mean_states_per_eV_per_atom_in_ranges_from_the_fermi_level": {"−1.5 to 0 eV": 0.62, "−0.3 to 0 eV": 0.5, "0 to 0.3 eV": 0.47, "0 to 1.5 eV": 0.51}, "shares_at_the_fermi_level_percent": {"Tb 5d": 34, "Rh 4d": 32, "Ge 4p": 25, "Ge 4s": 2, "the rest": 6}, "states_at_the_fermi_level_per_eV_per_atom_of_its_element": {"Tb 5d": 0.43, "Rh 4d": 0.4, "Ge 4s": 0.026, "Ge 4p": 0.32}}, "structure": {"cell": {"a": 6.953, "b": 4.312, "c": 7.506}, "sites": [["Tb", "4c", 0.0003, 0.25, 0.1957], ["Rh", "4c", 0.3455, 0.25, 0.9309], ["Ge", "4c", 0.2091, 0.25, 0.6032]], "relaxed_in": "r²SCAN", "starting_structure": "a calculated one from the Materials Project"}, "ground_state": {"method": "r²SCAN", "program": "our DFT code", "energy_above_hull_meV_per_atom": 0, "magnetic_order_without_4f_moments": "none"}, "notes_on_the_results": {"notes": ["Within 1.5 eV of the Fermi level the density of states, per eV and atom and averaged over about 0.1 eV, is highest (0.87) at −0.80 eV. Within 1.5 eV of the Fermi level it is lowest (0.39) at +1.05 eV."]}, "run_times": {"this_property": ["Our DFT code, r²SCAN single point with density of states (12 atoms, 200 k-points, 1,350-point k-mesh for the density of states): 35 s on 16 vCPUs (AMD EPYC)."]}}